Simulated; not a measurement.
{"formula": "DyPdBi", "space_group": "F-43m", "property": "point defect", "of": {"defect": "O on Bi's site"}, "method": {"name": "HSE06 supercell at one k-point, with the atoms held where r²SCAN left them after a search in PBEsol, and corrected for its size", "program": "VASP 6.6.1, with our DFT code for the band gap and the permittivities, and pydefect 0.10.1 for the correction", "known_error": "Twenty donors' levels were 0.13 eV from measured ones on average, but the eight deeper than 0.1 eV were 0.3 off and the worst 1.2; those tests had no host whose gap r²SCAN closes."}, "notes": ["Charges from +1 to −1 were calculated, in a supercell of 48 atoms whose images lie 11.5 Å apart. There, at one mean-value k-point, away from Γ, VASP relaxed eleven defect structures with PBEsol, and then, with r²SCAN, the best at each charge that the defect held. A relaxation stops, often at its first step in the second functional, once it is predicted to gain under 4 meV more in the first or 8 meV in the second, and that gain is counted. One that runs out of steps may have up to 50 meV left. The size correction (after Kumagai and Oba) uses a static permittivity of 20, from our DFT code's perturbation theory with r²SCAN. That functional gives this crystal a direct gap of only 0.09 eV, so the permittivity is a rough one, from a coarse k-mesh that avoids the points of high symmetry.", "Only the nearest neighbours are listed, so longer bonds may be left out.", "The remaining notes are on the crystal's structure and ground state.", "Dy is calculated as trivalent, with its 4f electrons held in the core, so their moment and levels are left out. Its PAW file is pslibrary's, regenerated with an added f projector that was set by agreement with VASP.", "Without spin–orbit coupling, the gap in r²SCAN of a compound of Pb, Bi or Po can be far wider than the real one, as it is in PbTe and Bi₂Te₃.", "The ground state's values with spin–orbit coupling are our DFT code's without it, plus the changes that VASP finds in r²SCAN, since our DFT code can't add it with our PAW files that hold 4f electrons in the core."], "caution": "Some of these results are doubtful; see the notes after them.", "structure": {"cell": {"a": 6.668}, "sites": [["Dy", "4a", 0, 0, 0], ["Pd", "4c", 0.25, 0.25, 0.25], ["Bi", "4b", 0.5, 0.5, 0.5]], "relaxed_in": "r²SCAN", "starting_structure": "a calculated one from the Materials Project"}, "values": {"host_band_gap_eV": 0.24, "further_charges_may_be_stable": true}, "ground_state": {"method": "r²SCAN", "program": "our DFT code", "energy_above_hull_meV_per_atom": 0, "magnetic_order_without_4f_moments": "none"}, "notes_on_the_results": {"notes": ["VASP then ran HSE06 on two of the defect's structures and on the perfect cell, with the atoms held. Those are the states that were stable in r²SCAN or might become so, and the hybrid hasn't tested any other charge. The valence-band top is the perfect cell's highest level, moved by r²SCAN's step from its k-point to the true top, and the gap of 0.2 eV is HSE06's by our DFT code. Spin–orbit coupling is left out, and may narrow that gap by up to about 1 eV. The 4f electrons of Dy are held in the core, so any band edge, level or trapping that they would bring is left out.", "A carrier that is widely spread in r²SCAN isn't shown to be localised in the hybrid. In so small a cell its exchange with itself and the size correction then make its level too deep, so that isn't settled. In our tests such acceptors came out 0.15 to 0.35 eV deeper than measured.", "As the Fermi level rises through the gap, the defect's charge goes from 0 to −1. (0/−1) isn't settled, and came out 0.04 eV above the valence-band top and 0.20 eV below the conduction-band bottom. No positive state was found to be stable in the gap.", "Counting from the valence-band top, the study from r²SCAN's energies, in the same gap, has (0/−1) shallow, under 0.01 eV from the valence-band top by a hydrogen-like model. Not all of that study's levels are settled.", "At a charge of 0, with one unpaired electron and 54% of the atoms' spin on four Dy and one Pd, it has 3 Dy at 2.20 Å and 1 Pd at 3.06 Å, where Bi had 4 Pd at 2.89 Å and 6 Dy at 3.33 Å (of which 3 Dy are now 4.51 to 4.55 Å away and 3 Pd are now 3.14 to 4.55 Å away), and lies 1.6 Å off the site. At a charge of −1, it has 3 Dy at 2.18 Å and 1 Pd at 3.05 Å, where Bi had 4 Pd at 2.89 Å and 6 Dy at 3.33 Å (of which 3 Dy are now 4.52 to 4.61 Å away and 3 Pd are now 3.18 to 4.62 Å away), and lies 1.7 Å off the site.", "The study in r²SCAN has this doubt. By a count of its electrons it could be a donor, but no run at a positive charge gave a state that is counted. r²SCAN's valence band lies above HSE06's, and may cover a donor level. So any level near that band may be wrong, and a positive charge may be stable."]}, "run_times": {"this_property": ["Our DFT code, r²SCAN single point, 2 runs (3 atoms): 4 s (5×5×5 k-mesh) and 13 s (14×14×14 k-mesh) on 4 vCPUs (AMD EPYC).", "Our DFT code, HSE06 single point (3 atoms, 6×6×6 k-mesh): 9 s on 16 vCPUs (AMD EPYC).", "Our DFT code, HSE06 single point with band energies, 3 runs (3 atoms, 6×6×6 k-mesh, bands at 2 k-points): 20 to 24 s each on 16 vCPUs (AMD EPYC), summing to 65 s.", "Our DFT code, r²SCAN single point with band energies (3 atoms, 6×6×6 k-mesh, bands at 4 k-points): 4 s on 4 vCPUs (AMD EPYC).", "Our DFT code, r²SCAN DFPT permittivity and Born charges with their ground state (3 atoms, 5×5×5 k-mesh): 43 s on 4 vCPUs (AMD EPYC).", "Our DFT code, r²SCAN DFPT Γ-point phonons with their ground state (3 atoms, 5×5×5 k-mesh): 58 s on 4 vCPUs (AMD EPYC).", "pydefect, finite-size charge corrections, 12 runs: 2 to 8 s each on 4 vCPUs (AMD EPYC), summing to 66 s.", "Its runs, timed or not, include those on the perfect crystal, and the semilocal search for the defect's structures."]}}